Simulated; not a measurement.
{"subject": "Diffusion of one Ru adatom on two layers of pseudomorphic Ta on Mo(110)", "series": ["Adatoms on two layers of pseudomorphic Ta on Mo(110), in which the adatom changes", "Ru adatoms on Mo(110), with a pseudomorphic cap beneath them, in which the cap changes"], "substrate": "The cell has Mo₄₈Ta₃₂ and one adatom, in 10.89 × 10.89 Å at 109°, and is 24.4 Å high. It was cut from the bcc crystal (a = 3.143 Å in r²SCAN+rVV10), with close-packed rows along x, and its lowest 32 atoms are held. The added element's arrangement is a chosen model, begun on the sites that continue the metal's own stacking, and wasn't compared with others, such as mixed, clustered or misfitted ones. The clean slab was relaxed in each semilocal method, also from one random shake, which found nothing lower by over 0.02 eV. No other reconstruction was tried, whatever the real face does.", "method": {"r²SCAN+rVV10": "Plane-wave PAW in the DFT code, with a cutoff of 450 eV (the middle of a smooth one), 3 × 3 k-points centred on Γ, Gaussian smearing of 0.15 eV extrapolated to zero, and a dipole correction. Sites and saddles were run without spin, unless a test of each found a lower magnetic state. Each site and saddle is converged to 0.03 eV/Å on DFT's own forces, and each saddle's DFT curvature along its path is negative or nearly zero, unless a doubt says otherwise. Forces had an SCF tolerance of 1e-6 eV an atom, which is looser than the default. Each energy had the default, and the program's search for lower electronic states.", "PBEsol": "Converged in the same way at its own lattice constant (-0.4%), with a cutoff of 420 eV. Its points began at r²SCAN+rVV10's, and it had no search of its own for other sites or paths.", "RPBE": "Converged in the same way at its own lattice constant (+1.0%), with a cutoff of 420 eV. Its points began at r²SCAN+rVV10's, and it had no search of its own for other sites or paths.", "search": "The learned potential PET-MAD-S v1.6.0 and then PET-OMAD-S v1.0.0, corrected to this case's 9 r²SCAN+rVV10 points, proposed the structures. From 6 unlike places it found 1 site and traced 2 paths between sites, and 2 exchanges with one surface atom, of which DFT followed the lowest if it came within about 0.6 eV of the hops. Every energy here is DFT's, but which sites a saddle joins, and the stability of each point in other directions, rest on that corrected potential. An exchange that DFT didn't follow can still end far below the adatom's lowest site.", "left_out": "The energies have no zero-point or thermal part, and no spin–orbit coupling. The cell is neutral, and the surface has no defects but those named."}, "known_errors": ["No measurement on a strained, capped, alloyed or partly covered metal was compared. Against 87 measured barriers on flat faces, mostly of metals, r²SCAN+rVV10's median error is 26% (0.08 eV), more often too high than too low, which misses our mark of 20%. Between cases that share an adatom or a substrate and differ by over 0.1 eV, it has the right order in 169 of 186 pairs, with a mean error of 47% of the mean difference. The measurements have errors too, and those of different laboratories sometimes differ severalfold. On the 67 that all three have, the median errors are 25% in r²SCAN+rVV10, 26% in PBEsol and 19% in RPBE.", "Against 26 measured adsorption energies of metal atoms, nearly all on metals, r²SCAN+rVV10's median error is 26% (0.53 eV; always guessing the measured median gives 15%), and it binds too strongly in 21. That misses our mark of 10%.", "A harder search from other starts, begun on another potential, was made for 24 random cases of this sort. It changed none of 31 barriers by over 0.03 eV, and 2 more had a value in only one of the searches. Rearranged structures are only met by chance, and it met one over 0.1 eV below the usual search's lowest in 1 of those cases. In one its lowest site was 1.6 eV (20%) higher.", "In 15 random cases on flat metals, two more layers with a finer k-mesh and more vacuum changed barriers by a mean of 0.01 eV (2% of their mean size) and at most 0.03 eV, and adsorption energies by a mean of 0.04 eV (1% or less of their mean size) and at most 0.14 eV. In 1 case the larger cell gave no barrier. In one more the two cells' lowest sites were unlike structures, 2.8 eV apart.", "In 11 random cases on flat metals, a wider cell changed barriers by a mean of 0.01 eV (3% of their mean size) and at most 0.07 eV, and adsorption energies by a mean of 0.04 eV (1% of their mean size) and at most 0.11 eV. In one more the two cells' lowest sites were unlike structures, 1.1 eV apart."], "meanings": "An adsorption energy is from the clean slab and the free atom, and is negative where the atom binds. A barrier for hopping is the highest saddle on the lowest route that was found from the adatom's lowest site to a copy of it, less that site's energy. A structure counts as rearranged, and not as a site, if an atom of the slab has left its place, or if the adatom lies over 2 Å below where it would touch the slab from above (by covalent radii).", "energies_eV": {"barrier for hopping, in the easiest direction": {"r²SCAN+rVV10": 0.616, "PBEsol": 0.624, "RPBE": 0.608}, "adsorption energy": {"r²SCAN+rVV10": -6.602, "PBEsol": -7.407, "RPBE": -6.117}}, "agreement_between_methods": ["The barrier for hopping spans 0.016 eV among these 3 methods, or 3% of their mean size.", "The adsorption energy spans 1.290 eV among these 3 methods, or 19% of their mean size.", "They agree on the sign of each energy that more than one of them gives."], "rates_per_second": {"about": "At 25, 100, 250 and 400 °C, for crossing one copy of that saddle from the site that its barrier counts from, by transition-state theory with no tunnelling or recrossing. Every method takes r²SCAN+rVV10's prefactors, which treat the adatom alone, on a held slab, as a quantum harmonic oscillator. The prefactors haven't been checked against measurements, and an error of 0.1 eV in a barrier changes a rate 49-fold at 25 °C and 5.6-fold at 400 °C.", "hopping, in the easiest direction": {"prefactor": "1.8e12, 1.8e12, 1.8e12, 1.8e12 (from vibrations of 1.8, 4.3 and 7.0 THz at the site, and 4.2 and 7.1 THz across the saddle)", "r²SCAN+rVV10": "6.9e1, 8.5e3, 2.1e6, 4.3e7", "PBEsol": "5.0e1, 6.6e3, 1.7e6, 3.8e7", "RPBE": "9.4e1, 1.1e4, 2.5e6, 5.0e7", "fastest_over_slowest": "1.9, 1.6, 1.4, 1.3"}}, "routes_in_r²SCAN+rVV10": {"barrier for hopping, in the easiest direction": "Routes of this height span the whole plane. On the corrected potential one of them has 1 move, of 2.7 Å, and advances by (0.9, -2.6) Å."}, "sites_and_saddles_in_r²SCAN+rVV10": {"lowest site": {"place": "a long bridge (the lattice's own site)", "nearest_neighbours_A": "2 Ta at 2.42, 1 Ta at 2.76, 1 Ta at 2.77", "height_over_the_clean_slab's_outermost_atom_A": 1.76, "most_displaced_atom_of_the_slab": "Ta, by 0.10 Å", "adatom's_Bader_charge_e": -0.92, "adatom's_Hirshfeld_moment_muB": 0.0, "change_in_the_work_function_eV": -0.33, "atoms_around_the_adatom_A": "Ru 0.00 0.00 0.00; Ta 0.93 1.33 -1.80; Ta -0.94 -1.32 -1.80; Ta 1.79 -1.27 -1.67; Ta -1.80 1.27 -1.67; Ta 0.00 0.00 -4.18"}, "saddle of the hop": {"energy_over_the_lowest_site_eV": 0.616, "place": "a short bridge", "nearest_neighbours_A": "2 Ta at 2.37", "height_over_the_clean_slab's_outermost_atom_A": 1.8, "most_displaced_atom_of_the_slab": "Ta, by 0.13 Å", "adatom's_Bader_charge_e": -0.84, "adatom's_Hirshfeld_moment_muB": 0.0, "change_in_the_work_function_eV": -0.31, "adatom's_rough_share_of_the_motion_along_the_path": 0.94, "atoms_around_the_adatom_A": "Ru 0.00 0.00 0.00; Ta 0.49 -1.37 -1.87; Ta -0.49 1.37 -1.87; Ta 2.20 1.23 -1.71; Ta -2.20 -1.23 -1.71; Ta 3.23 -1.31 -1.77; Ta -3.23 1.31 -1.77"}}, "clean_surface": {"work_function_eV": {"r²SCAN+rVV10": 5.2, "PBEsol": 5.06, "RPBE": 4.84}, "top_layer's_d_band_centre_from_the_Fermi_level_eV": {"r²SCAN+rVV10": {"Ta": 1.24}}}, "free_atom": {"moment_muB": {"r²SCAN+rVV10": 4.0, "PBEsol": 4.0, "RPBE": 4.0}}, "run_times": ["r²SCAN+rVV10 relaxation of a bulk metal in the DFT code (1 atoms): 9 s on 8 vCPUs (AMD EPYC).", "r²SCAN+rVV10 relaxation of a clean slab (80 atoms): 716 s on 16 vCPUs (AMD EPYC).", "search for sites and paths on the learned potential PET-MAD-S v1.6.0 (81 atoms): 257 s on 8 vCPUs (AMD EPYC).", "r²SCAN+rVV10 single points that steer the search in the DFT code, 2 runs (81 atoms): 498 to 642 s each on 16 vCPUs (AMD EPYC, Intel Xeon).", "search for sites and paths on the learned potential PET-OMAD-S v1.0.0, corrected to the DFT points so far, 2 runs (81 atoms): 160 to 189 s each on 8 vCPUs (AMD EPYC).", "r²SCAN+rVV10 points that settle a minimum, and its search for lower states, in the DFT code (81 atoms): 1,880 s on 16 vCPUs (Intel Xeon).", "r²SCAN+rVV10 points that settle a saddle, and its search for lower states, in the DFT code (81 atoms): 2,091 s on 16 vCPUs (Intel Xeon).", "r²SCAN+rVV10 single point of a clean slab, with the search for lower states, in the DFT code (80 atoms): 1,106 s on 16 vCPUs (AMD EPYC).", "r²SCAN+rVV10 states of a free atom in the DFT code (1 atoms): 40 s on 8 vCPUs (AMD EPYC).", "r²SCAN+rVV10 single points for the adatom's vibrations in the DFT code, 2 runs (81 atoms): 896 to 1,049 s each on 16 vCPUs (Intel Xeon).", "PBEsol relaxation of a bulk metal in the DFT code (1 atoms): 7 s on 8 vCPUs (AMD EPYC).", "PBEsol relaxation of a clean slab, 2 runs (80 atoms): 31 to 375 s each on 16 vCPUs (AMD EPYC).", "PBEsol single point of a clean slab, with the search for lower states, in the DFT code (80 atoms): 596 s on 16 vCPUs (Intel Xeon).", "PBEsol states of a free atom in the DFT code (1 atoms): 14 s on 8 vCPUs (AMD EPYC).", "PBEsol points that settle a minimum, and its search for lower states, in the DFT code (81 atoms): 868 s on 16 vCPUs (Intel Xeon).", "PBEsol points that settle a saddle, and its search for lower states, in the DFT code (81 atoms): 1,941 s on 16 vCPUs (Intel Xeon).", "RPBE relaxation of a bulk metal in the DFT code (1 atoms): 7 s on 8 vCPUs (AMD EPYC).", "RPBE relaxation of a clean slab, 2 runs (80 atoms): 36 to 427 s each on 16 vCPUs (AMD EPYC).", "RPBE single point of a clean slab, with the search for lower states, in the DFT code (80 atoms): 656 s on 16 vCPUs (AMD EPYC).", "RPBE states of a free atom in the DFT code (1 atoms): 16 s on 8 vCPUs (AMD EPYC).", "RPBE points that settle a minimum, and its search for lower states, in the DFT code (81 atoms): 617 s on 16 vCPUs (AMD EPYC).", "RPBE points that settle a saddle, and its search for lower states, in the DFT code (81 atoms): 1,585 s on 16 vCPUs (AMD EPYC 9755)."]}